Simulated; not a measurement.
{"property": "capture of carriers at a defect's level", "host": "orthorhombic Si₂N₂O", "formula": "Si2N2O", "space_group": "Cmc2_1", "defect": "vanadium (V, which isn't a vacancy) on a site of Si", "symbol": "V_Si", "level": "(-1/-2)", "series": ["Capture at the levels of V_Si in orthorhombic Si₂N₂O", "Capture at the (-1/-2) level of V_Si in orthorhombic Si₂N₂O, alone and with a neighbouring defect", "Capture at the (-1/-2) level of defects on a site of Si in orthorhombic Si₂N₂O", "Capture at the (-1/-2) level of V on a cation's site, in several hosts"], "method": "Every value is calculated by DFT, and not measured, in our plane-wave PAW DFT code. Each is under its method's name: the screened hybrid HSE06; DD-r²SCAN, which is r²SCAN with a share of 1/ε∞ = 0.311 of unscreened exact exchange; the middle-range hybrid HISS; or plain r²SCAN, whose gap is too narrow. The cell has 160 sites, on r²SCAN's lattice, with one mean-value k-point and smooth cutoffs centred on 510 eV (HSE06 and HISS) and 540 eV (DD-r²SCAN and r²SCAN). Each charge's start came from a search of many sites, shapes and spins in r²SCAN and HSE06. HSE06 relaxed those starts. To find two states that a downhill path joins, one charge's structure is then given the other charge and relaxed. Each method relaxed both states at those spins, and followed each along the line through the minima, with closed shells kept unpolarised. Lower electronic states were searched for at both minima's structures, and not at the other points. The points take a looser SCF tolerance than the default, which moved a test's energy by under 0.2 meV. Where the carrier leaves its orbital on the defect, the difference of the two curves is extended as a straight line. Levels have Kumagai and Oba's correction (Phys. Rev. B 89, 195205), and count from that method's own band edges. The ions beyond the cell are added, as a second vibration that a point charge displaces, to the relaxation energies, Huang–Rhys factors, light, barriers and cross-sections. Cross-sections follow Alkauskas, Yan and Van de Walle (Phys. Rev. B 90, 075202), on each method's anharmonic curves. All take HSE06's electron–phonon coupling with the bands within 26 meV of the edge, uncorrected for the cell's charge, and a point charge's Sommerfeld factor at HSE06's harmonic mean mass. That analysis is by our own code. There is no spin–orbit coupling, dispersion term, vibrational entropy or narrowing of the gap by vibrations.", "lab_check": {"result": "This kind missed most of the marks that were set before it was compared with measurements. Only its levels passed. The figures are HSE06's, mostly for Si, Ge and GaN, and no gate oxide or silicon nitride was checked.", "levels": "Passed in HSE06 and DD-r²SCAN, and missed in the other two. 55 of 57 were found, and missed by 0.13 eV on average (10% of the gap), and by up to 0.67. DD-r²SCAN's missed by 0.13, HISS's by 0.18 and r²SCAN's by 0.28. Differences within a host missed by 0.14 eV, which is 90% of their mean size, though those over 0.2 eV had the right sign in 93% of pairs. The only three in oxides (Ga₂O₃ and ZnO) were all about 0.4 eV too shallow (34 to 71% of their depth). HSE06's gaps of GaN and AlN are 8% too narrow, and the other hybrids' 5 to 16% too wide. Oxides' gaps may be further off.", "relaxation_energies": "Missed. 20 were too large by 0.17 eV on average (53% of the measured mean), as an offset and not a factor, and the other hybrids' were larger still. In GaN about 0.07 eV of that comes from how the measured ones are defined. Changes within a host were good to 28%, and those over 0.1 eV had the right sign in 96% of pairs. Ten phonon energies were 37% too low, largely as they leave out the ions beyond the cell.", "light": "Missed. All 16 energies were too low, by 0.45 eV on average (17%; DD-r²SCAN's missed by 12% and HISS's by 11%) and by up to 1.3 in ZnO, though changes over 0.2 eV within a host all had the right sign. Ten widths in GaN were within 11% on average, but their order was unreliable.", "cross_sections": "Missed badly. 30 of 44 got a value. The 16 that release under three times their relaxation energy were off by a median factor of 10, and by up to 10⁵. The other 14 were off by a median factor of about 6,000, and by up to 10¹⁰ or more, nearly all too low, as were all 7 at attractive centres.", "barriers": "Missed. The cross-sections' own had a value for only 11, which missed by 0.02 eV on average, or as much as their size. Of the 16 classical barriers on the curves, 8 were under 0.1 eV, and the rest were 0.12 to 2.3 eV. So a high barrier or a small cross-section here doesn't show that the real capture is slow."}, "known_error": "A random sample, of 69 levels of 25 defects, was repeated in HSE06 in a cell about twice as large, at one k-point. In gaps over 2 eV the levels moved by 0.3% of the gap on average, the relaxation energies by 1.5% of their mean and the barriers by 5% of theirs. In narrower gaps those were 1.3%, 7% and 27%, the last mostly in a few cases. Cross-sections typically moved under twofold, but at worst by over 10⁵ (in Ge). By the later, fuller set of those repeats, about one in nine distances between the minima, and one in seven Huang–Rhys factors, moved by 10% or more. Searching 26 crossings in all coordinates changed their barriers by about 20% of their mean, and lowered 5 by over 0.1 eV. In a small cell, VASP's HSE06 repeated 172 sums of the two relaxation energies to 0.3% of their mean in the wider gaps, and to 0.5% in the narrower. In one more it ended in another electronic state, and was 55% higher. A barrier that rests on an extended curve is rough. Searching 47 defects again, with three times the random moves, found a state that was over 0.1 eV lower at 5 of their 154 stable charges (3%), all in oxides.", "definitions": "Q is the mass-weighted distance along the straight line from the higher charge's minimum (x = 0) to the lower's (x = 1). A charge's relaxation energy is its energy at the other's structure above its own minimum. Its phonon energy is from the cell's curvature along Q about that minimum, and its Huang–Rhys factor counts the phonons in its relaxation. A barrier on the curves is the least classical energy at which the two states meet, with the carrier at its band's edge. Tunnelling or a crossing off the line can make a real activation energy far lower, and a repulsive centre's field adds to it. Marcus's is (released − λ)²/4λ, for the mean relaxation energy λ, where the two are within twofold. A capture is inverted if it releases more than the final charge's relaxation energy. Light's energies are vertical ones, between the level and that band's edge. They're given where they lie in the gap and both charges keep the carrier on the defect, and don't show that it glows. A width is at half height, for a Gaussian. It takes one vibration along the line for all those in the cell, and so is narrower than they would give wherever soft and stiff ones both take part. A cross-section is for direct capture by many phonons alone, into one final structure, and is the coefficient over √(3kT/m), with the density-of-states mass. It leaves out capture through excited or hydrogen-like states, other vibrations, Auger capture and light, so a real one can be far larger. The carrier is taken to be in its band, though many oxides trap holes by themselves. A host's atom between the sites, with an empty site beside it, has sometimes just swung aside by about 1 Å, with its bonds whole. A small v is a vacancy.", "notes_with_values_in_HSE06_unless_they_name_another_method": ["Some of these results are doubtful; see the notes after them."], "band_gap_eV": {"HSE06": 6.6, "DD-r²SCAN": 8.05, "HISS": 7.43, "r²SCAN": 5.63}, "level_above_valence_band_eV": {"HSE06": 6.24, "DD-r²SCAN": 6.97, "HISS": 6.66, "r²SCAN": 5.65}, "distance_between_the_minima_u½Å": {"HSE06": 2.13, "DD-r²SCAN": 2.24, "HISS": 2.2, "r²SCAN": 2.18}, "longest_move_of_an_atom_Å": {"HSE06": 0.33, "DD-r²SCAN": 0.35, "HISS": 0.35, "r²SCAN": 0.32}, "part_of_each_relaxation_energy_from_ions_beyond_the_cell_eV": 0.24, "states": [{"charge": -1, "net_spin_μB": 2, "structure_in_HSE06": "One V lies on a 4-fold site of Si, with 1 O at 1.81 Å and 3 N at 1.92 to 1.95 Å.", "relaxation_energy_eV": {"HSE06": 1.1, "DD-r²SCAN": 1.23, "HISS": 1.22, "r²SCAN": 1.05}, "phonon_energy_meV": {"HSE06": 40, "DD-r²SCAN": 41, "HISS": 42, "r²SCAN": 38}, "Huang_Rhys_factor": {"HSE06": 23.0, "DD-r²SCAN": 26.0, "HISS": 25.0, "r²SCAN": 23.0}}, {"charge": -2, "net_spin_μB": 3, "structure_in_HSE06": "One V lies on a 4-fold site of Si, with 1 O at 1.91 Å and 3 N at 2.04 to 2.05 Å.", "relaxation_energy_eV": {"HSE06": 1.0, "DD-r²SCAN": 1.14, "HISS": 1.12, "r²SCAN": 0.9}, "phonon_energy_meV": {"HSE06": 38, "DD-r²SCAN": 39, "HISS": 40, "r²SCAN": 36}, "Huang_Rhys_factor": {"HSE06": 22.0, "DD-r²SCAN": 25.0, "HISS": 24.0, "r²SCAN": 20.0}}], "electron_capture": {"reaction": "V_Si(-1) + e⁻ → V_Si(-2)", "centre": "repulsive", "energy_released_eV": {"HSE06": 0.35, "DD-r²SCAN": 1.08, "HISS": 0.77, "r²SCAN": -0.02}, "barrier_on_the_curves_eV": {"DD-r²SCAN": 0.0, "HISS": 0.03}, "Marcus's_barrier_eV": {"HSE06": 0.12, "DD-r²SCAN": 0.0, "HISS": 0.03, "r²SCAN": 0.25}, "absorbed_light_that_frees_the_carrier_eV": {"HSE06": 1.46, "DD-r²SCAN": 2.3, "HISS": 1.99, "r²SCAN": 1.03}, "direct_multiphonon_cross_section_at_300_K_cm²": {"HSE06": 3.3e-21, "DD-r²SCAN": 2e-19, "HISS": 7.3e-20, "r²SCAN": 8.2e-24}, "its_range_among_the_hybrids_in_decades": 1.8, "in_HSE06": {"coupling_eV_per_u½Å": 0.008, "coupling_taken_at": "V_Si(-2)", "Sommerfeld_factor_at_300_K": 0.00042, "coefficient_at_300_K_cm³_per_s": 5.7e-14, "cross_section_cm²": {"150 K": 1e-22, "450 K": 1.9e-20}, "its_activation_energy_near_300_K_eV": 0.12}}, "hole_capture": {"reaction": "V_Si(-2) + h⁺ → V_Si(-1)", "centre": "attractive", "energy_released_eV": {"HSE06": 6.24, "DD-r²SCAN": 6.97, "HISS": 6.66, "r²SCAN": 5.65}, "barrier_on_the_curves_eV": {"HSE06": "over 2.5", "DD-r²SCAN": "over 2.5", "HISS": "over 2.5", "r²SCAN": "over 2.5"}, "Marcus's_barrier_eV": {"HSE06": "over 2.5", "DD-r²SCAN": "over 2.5", "HISS": "over 2.5", "r²SCAN": "over 2.5"}, "emitted_light_eV": {"HSE06": 5.14, "DD-r²SCAN": 5.74, "HISS": 5.44, "r²SCAN": 4.6}, "its_width_at_0_K_eV": {"HSE06": 0.61, "DD-r²SCAN": 0.63, "HISS": 0.63, "r²SCAN": 0.59}, "doubts_on_the_cross_section": "In HSE06 the capture releases over three times its relaxation energy, where one vibration gives far too little, and other routes usually take over. An attractive centre often captures much faster through its hydrogen-like states.", "direct_multiphonon_cross_section_at_300_K_cm²": {"HSE06": "under 1e-24", "DD-r²SCAN": "under 1e-24", "HISS": "under 1e-24", "r²SCAN": "under 1e-24"}, "in_HSE06": {"coupling_eV_per_u½Å": 0.026, "coupling_taken_at": "V_Si(-1)", "Sommerfeld_factor_at_300_K": 82.0}}, "agreement_between_methods": {"the_level_lies": {"in the gap's upper half": "HSE06, DD-r²SCAN and HISS", "outside the gap": "r²SCAN"}, "the_lower_barrier_on_the_curves_is": {"the electron's": "HSE06, DD-r²SCAN, HISS and r²SCAN"}, "the_electron's_capture_is": {"not inverted": "HSE06, DD-r²SCAN, HISS and r²SCAN"}, "the_hole's_capture_is": {"inverted": "HSE06, DD-r²SCAN, HISS and r²SCAN"}, "range_of_λ_among_the_hybrids_as_percent_of_its_mean": 11}, "atoms_in_HSE06": {"orbital_that_takes_the_carrier": "By Löwdin's projections at x = 0.5 and one k-point, which can make like atoms differ, it has 75% on V1 (mostly d), 6% on O1 (mostly p) and 6% on N2 (mostly p), and 0% on the half of the atoms that is furthest from the defect.", "bonds_and_near_distances_that_change_most_Å_from_-1_to_-2": ["N1–V1 1.922 → 2.050", "O1–V1 1.807 → 1.914", "N2–V1 1.930 → 2.037", "N3–V1 1.948 → 2.040", "N2–Si1 1.668 → 1.633", "Si2–N2 1.671 → 1.638"], "columns": "atom | place at x = 0, in Å from the defect's middle | move to x = 1, in Å | moments at x = 0 and 1, in μB | Bader charges likewise", "nearest_atoms": ["V1 | 0.00 0.00 0.00 | 0.14 0.01 -0.02 | 1.76 2.54 | 1.84 1.47", "O1 | 1.71 0.46 0.36 | 0.14 0.08 0.29 | 0.03 0.05 | -1.51 -1.59", "N1 | -1.25 1.22 0.80 | -0.07 0.00 -0.02 | 0.03 0.06 | -2.22 -2.31", "N2 | -0.51 -0.28 -1.84 | -0.05 -0.01 -0.07 | 0.04 0.06 | -2.23 -2.33", "N3 | -0.47 -1.73 0.77 | 0.03 -0.05 -0.01 | 0.04 0.05 | -2.23 -2.31", "Si1 | -1.42 0.97 -2.46 | -0.02 -0.01 -0.01 | 0.01 0.03 | 3.24 3.24", "Si2 | -0.13 -1.78 -2.47 | -0.03 0.00 -0.01 | 0.01 0.02 | 3.24 3.23", "N4 | 4.20 1.11 0.73 | 0.14 -0.01 -0.01 | 0.00 0.00 | -2.39 -2.39"]}, "curves_in_HSE06": {"columns": "x | Q in u½Å | the cell's energy in eV above its own minimum, of V_Si(-1) | of V_Si(-2). Brackets mark a point that the curve leaves out, as one charge's electrons are changing their state there or before it, and a dash one that wasn't obtained.", "points": ["-1.70 | -3.62 | 2.601 | –", "-1.25 | -2.66 | 1.401 | –", "-0.82 | -1.75 | 0.602 | –", "-0.40 | -0.85 | 0.142 | (1.357)", "0.00 | 0.00 | 0.000 | 0.759", "0.25 | 0.53 | 0.055 | 0.438", "0.50 | 1.07 | 0.218 | 0.197", "0.75 | 1.60 | 0.488 | 0.050", "1.00 | 2.13 | 0.862 | 0.000", "1.42 | 3.03 | 1.718 | 0.142", "1.87 | 3.98 | 2.917 | 0.600", "2.32 | 4.95 | 4.446 | 1.398", "2.81 | 5.98 | 6.369 | 2.597"]}, "host_crystal": {"primitive_cell_Å": ["0.0000 0.0000 4.8559", "4.4423 2.7505 0.0000", "-4.4423 2.7505 0.0000"], "supercell_matrix": [[-2, 2, 1], [-2, -2, -1], [0, -2, 1]], "nearest_image_Å": 13.5, "means_over_directions_in_r²SCAN": {"optical_permittivity": 3.21, "static_permittivity": 5.98, "mean_longitudinal_optical_phonon_meV": 130}, "masses_of_one_band_and_valley_in_HSE06": {"electron": {"density_of_states": 0.46, "harmonic_mean": 0.46}, "hole": {"density_of_states": 2.3, "harmonic_mean": 2.3}}}, "notes_on_the_results": {"notes_with_values_in_HSE06_unless_they_name_another_method": ["In r²SCAN the level lies outside the gap, so one of the two charges would give up its carrier to a band.", "In r²SCAN the carrier changes its orbital on the defect between the minima. The curves keep to one orbital, so barriers beyond that change are less sure."]}, "run_times": ["HSE06 relaxation and search for lower electronic states in our DFT code, 3 runs (160 atoms): 31 to 44 s each on one H100.", "HSE06 in our DFT code: both charges' relaxations, the points of both curves, and the searches for lower electronic states (160 atoms): 256 s on one H100.", "HSE06 relaxation of the perfect supercell, and band edges in the primitive cell, in our DFT code (160 atoms): 15 s on one H200.", "HSE06 electron–phonon couplings with the band edges in our DFT code (160 atoms): 166 s on one H100.", "DD-r²SCAN in our DFT code: both charges' relaxations, the points of both curves, and the searches for lower electronic states (160 atoms): 425 s on one H100.", "DD-r²SCAN relaxation of the perfect supercell, and band edges in the primitive cell, in our DFT code (160 atoms): 26 s on one H200.", "HISS in our DFT code: both charges' relaxations, the points of both curves, and the searches for lower electronic states (160 atoms): 309 s on one H100.", "HISS relaxation of the perfect supercell, and band edges in the primitive cell, in our DFT code (160 atoms): 36 s on one H200.", "r²SCAN in our DFT code: both charges' relaxations, the points of both curves, and the searches for lower electronic states (160 atoms): 1,231 s on 32 vCPUs (AMD EPYC 9755).", "r²SCAN relaxation of the perfect supercell, and band edges in the primitive cell, in our DFT code (160 atoms): 18 s on 32 vCPUs (AMD EPYC)."]}